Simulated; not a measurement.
{"formula": "RhPd3Zn4", "space_group": "Pmmm", "property": "orbital make-up of the electronic states", "method": {"name": "r²SCAN, with Löwdin's projections of the states", "program": "our DFT code", "known_error": "In our tests on 61 crystals, our DFT code and VASP agreed within 0.05 eV on a centre and 1 point on a share nine times in ten, but another choice of orbitals often changes a share by 10 to 60% of itself, and typically moves a centre by 0.1 eV, or by 0.3 for an early metal's d and 0.7 for a metal's p."}, "notes": ["Our DFT code projects the states on free atoms' orbitals, made orthogonal by Löwdin's method, and our own script averages over energy, so counts and shares are approximate.", "A shell's centre is the mean energy of the middle 80% of its filled states, over all its element's atoms, and its marks are the means around their 10% and 90% points. Its count includes its share of the bonds, so a formally empty shell has one too.", "In our tests against measurement (in arXiv:1505.05245 and arXiv:2007.11150), r²SCAN put the d states of Zn and Cd 1.6 to 3.2 eV too high.", "Energies are from the Fermi level, and states are counted down to −12 eV, or −17 for Zn 3d. A shell may have gaps between its marks, so its centre is a mean and needn't be a level. Weight in a distant band can pull a mark far out, and the centre too.", "Densities of states are of both spins, and are converged to about 5%, except beside narrow peaks and in dips. Those at the Fermi level are averaged over about 0.1 eV, so beside a steep edge they take in its tail."], "caution": "Some of these results are doubtful; see the notes after them.", "values": {"filled_shells": {"Rh 4d": {"electrons_per_atom": 8.8, "centre_eV": -2.27, "lower_mark_eV": -5.0, "upper_mark_eV": -1.1}, "Pd 4d": {"electrons_per_atom": 9.6, "centre_eV": -3.42, "lower_mark_eV": -5.7, "upper_mark_eV": -2.0}, "Zn 3d": {"electrons_per_atom": 10.0, "centre_eV": -7.4, "lower_mark_eV": -7.8, "upper_mark_eV": -6.5}}, "states_at_the_fermi_level_per_eV_per_atom": 0.17, "mean_states_per_eV_per_atom_in_ranges_from_the_fermi_level": {"−1.5 to 0 eV": 0.43, "−0.3 to 0 eV": 0.19, "0 to 0.3 eV": 0.21, "0 to 1.5 eV": 0.31}, "shares_at_the_fermi_level_percent": {"Pd 4d": 20, "Rh 4d": 15, "Zn 3d": 2, "the rest": 63}, "states_at_the_fermi_level_per_eV_per_atom_of_its_element": {"Rh 4d": 0.2, "Pd 4d": 0.093, "Zn 3d": 0.006}}, "structure": {"cell": {"a": 3.08, "b": 4.219, "c": 8.443}, "sites": [["Rh", "1a", 0, 0, 0], ["Pd", "1c", 0, 0, 0.5], ["Pd", "2r", 0, 0.5, 0.2523], ["Zn", "1f", 0.5, 0.5, 0], ["Zn", "1h", 0.5, 0.5, 0.5], ["Zn", "2s", 0.5, 0, 0.2446]], "relaxed_in": "r²SCAN", "starting_structure": "a calculated one from the Alexandria database"}, "ground_state": {"method": "r²SCAN", "program": "our DFT code", "energy_above_hull_meV_per_atom": 0, "magnetic_order": "none"}, "notes_on_the_results": {"notes": ["Within 1.5 eV of the Fermi level the density of states, per eV and atom and averaged over about 0.1 eV, is highest (0.89) at −1.20 eV. Within 1.5 eV of the Fermi level it is lowest (0.16) at −0.50 eV.", "The rest of the states lies in shells that aren't named, such as most elements' outer s, or in no orbital, as between the atoms. At the Fermi level it is so large that the named shells are a poor description. Most metals' empty p shells aren't projected on, so their neighbours' counts and shares take in part of that weight."]}, "run_times": {"this_property": ["Our DFT code, r²SCAN single point with density of states (8 atoms, 540 k-points, 2,688-point k-mesh for the density of states): 23 s on 16 vCPUs (AMD EPYC)."]}}